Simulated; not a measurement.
{"formula": "CaNi5", "space_group": "P6/mmm", "property": "Bader charges", "method": {"name": "r²SCAN, with Bader's analysis of the density", "program": "our DFT code", "known_error": "In our tests on over 100 crystals, our DFT code's and VASP's mean charges of an element differed by 0.01 e in the median, and by about 0.3 e at most, in perchlorates, where our DFT code's match a calculation with all the electrons."}, "notes": ["A Bader charge is not an oxidation state: in a salt it's usually smaller, and in an alloy it also counts how the atoms share the space.", "Our own script averages the atoms' charges, and gives any maximum of the density on a bond between two like atoms of a non-metal or metalloid to those atoms.", "Electrons between the atoms, as in an electride, count as an atom's unless the density has a maximum there.", "The remaining notes are on the crystal's structure and ground state.", "r²SCAN can give a metal moments that are too large, or that the real one lacks, and can choose the wrong order."], "structure": {"cell": {"a": 4.88, "c": 3.891}, "sites": [["Ca", "1a", 0, 0, 0], ["Ni", "2c", "1/3", "2/3", 0], ["Ni", "3g", 0.5, 0, 0.5]], "relaxed_in": "r²SCAN", "starting_structure": "a calculated one from the Materials Project"}, "values": {"mean_charges_e": {"Ca": 1.36, "Ni": -0.27}, "mean_basin_volumes_Å3": {"Ca": 12.2, "Ni": 13.6}}, "ground_state": {"method": "r²SCAN", "program": "our DFT code", "energy_above_hull_meV_per_atom": 1, "magnetic_order": "ferromagnetic"}, "run_times": {"this_property": ["Our DFT code, r²SCAN single point with Bader charges (6 atoms, 1,300 k-points, spin-polarised): 65 s on 4 vCPUs (Intel Xeon)."]}}